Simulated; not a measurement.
{"formula": "Ni6(P3O10)(P2O7)2", "space_group": "P2_1/m", "property": "orbital make-up of the electronic states", "method": {"name": "r²SCAN+U (U = 2.4 eV on Ni), with Löwdin's projections of the states", "program": "our DFT code", "known_error": "In our tests on eleven compounds of Cr to Ni, VASP's U, which acts on other orbitals than our DFT code's, gave the d states 1 to 9 points more of the valence edge, in one made the lowest empty state another band's, and moved the d states' centre up by up to 0.4 eV and the anion's p down by up to 0.6 in the five where those were compared, while another choice of orbitals often changes a share by 10 to 60% of itself."}, "notes": ["Our DFT code projects the states on free atoms' orbitals, made orthogonal by Löwdin's method, and our own script averages over energy, so counts and shares are approximate.", "A shell's centre is the mean energy of the middle 80% of its filled states, over all its element's atoms, and its marks are the means around their 10% and 90% points. Its count includes its share of the bonds, so a formally empty shell has one too.", "What a shell has below the lowest energy that is counted, as in the 2s bands of N, O and F, is left out, so its count can be short.", "Energies are from the Fermi level, and states are counted down to −12 eV. A shell may have gaps between its marks, so its centre is a mean and needn't be a level. Weight in a distant band can pull a mark far out, and the centre too.", "The U lowers the filled states of the shell that it acts on and raises the empty ones, so these figures depend on its size.", "Densities of states are of both spins, and are converged to about 5%, except beside narrow peaks and in dips. Those at the Fermi level are averaged over about 0.1 eV, so beside a steep edge they take in its tail.", "The rest of the states lies in shells that aren't named, such as most elements' outer s, or in no orbital, as between the atoms. Most metals' empty p shells aren't projected on, so their neighbours' counts and shares take in part of that weight.", "The remaining notes are on the crystal's structure and ground state.", "r²SCAN+U can choose the wrong magnetic order, or give one to a crystal that really has none."], "caution": "The crystal's structure or ground state is in some doubt; see the notes after the results.", "structure": {"cell": {"a": 5.225, "b": 26.331, "c": 6.305, "beta": 107.32}, "sites": [["Ni", "4f", 0.154, 0.1861, 0.2693], ["Ni", "4f", 0.2335, 0.0545, 0.6937], ["Ni", "4f", 0.1704, 0.5996, 0.092], ["P", "2e", 0.5879, 0.25, 0.1018], ["P", "4f", 0.2821, 0.1697, 0.8019], ["P", "4f", 0.3159, 0.0257, 0.2049], ["P", "4f", 0.2909, 0.6073, 0.6304], ["O", "2e", 0.3978, 0.25, 0.241], ["O", "2e", 0.8854, 0.25, 0.2092], ["O", "4f", 0.0899, 0.1651, 0.9431], ["O", "4f", 0.1582, 0.1938, 0.5817], ["O", "4f", 0.1471, 0.05, 0.9866], ["O", "4f", 0.1137, 0.5941, 0.3946], ["O", "4f", 0.1867, 0.0314, 0.3872], ["O", "4f", 0.1199, 0.6243, 0.776], ["O", "4f", 0.4312, 0.1197, 0.7923], ["O", "4f", 0.394, 0.5288, 0.1689], ["O", "4f", 0.3994, 0.5528, 0.7307], ["O", "4f", 0.4811, 0.1412, 0.3667], ["O", "4f", 0.5313, 0.2031, 0.9417]], "relaxed_in": "r²SCAN+U (U = 2.4 eV on Ni)", "starting_structure": "a calculated one from the Materials Project"}, "values": {"filled_shells": {"Ni 3d": {"electrons_per_atom": 8.1, "centre_eV": -2.56, "lower_mark_eV": -5.3, "upper_mark_eV": -0.8}, "P 3p": {"electrons_per_atom": 1.1, "centre_eV": -5.75, "lower_mark_eV": -9.5, "upper_mark_eV": -2.2}, "O 2p": {"electrons_per_atom": 5.1, "centre_eV": -3.35, "lower_mark_eV": -7.3, "upper_mark_eV": -0.7}}, "states_at_the_fermi_level_per_eV_per_atom": 0.27, "mean_states_per_eV_per_atom_in_ranges_from_the_fermi_level": {"−1.5 to 0 eV": 0.76, "−0.3 to 0 eV": 0.43, "0 to 0.3 eV": 0.09, "0 to 1.5 eV": 0.018}, "shares_at_the_fermi_level_percent": {"O 2p": 74, "Ni 3d": 24, "the rest": 2}, "states_at_the_fermi_level_per_eV_per_atom_of_its_element": {"Ni 3d": 0.41, "P 3p": 0.004, "O 2p": 0.31}}, "ground_state": {"method": "r²SCAN+U", "program": "our DFT code", "energy_above_hull_meV_per_atom": 29, "magnetic_order": "ferromagnetic", "kind_of_order_is_decided_in_this_method": false}, "notes_on_the_results": {"notes": ["Within 1.5 eV of the Fermi level the density of states, per eV and atom and averaged over about 0.1 eV, is highest (0.93) at −0.65 eV. Within 1.5 eV of the Fermi level it is lowest (0.000) at the upper end of that range.", "The remaining notes are on the crystal's structure and ground state.", "The magnetic order is undecided, since the lowest states are too close to rank with confidence.", "The electrons with a U may settle in several states, and this is the lowest that a search found in this cell.", "The ground state's Fermi level lies about 0.2 eV below a gap of about 3.4 eV, with 2 holes between them for every 74 atoms. A functional without exact exchange, or a high symmetry, can spread out a carrier that the real crystal traps.", "The crystal comes out as a metal with its U, which suits insulators: a U favours moments, and an order of charges or orbitals that would open a gap can be missed."]}, "run_times": {"this_property": ["Our DFT code, r²SCAN+U single point with density of states, with its SCF unconverged (74 atoms, 126 k-points, 429-point k-mesh for the density of states, spin-polarised): 22 min on 32 vCPUs (Intel Xeon).", "Our DFT code, r²SCAN+U single point with density of states (74 atoms, 126 k-points, 429-point k-mesh for the density of states, spin-polarised): 62 min on 32 vCPUs (Intel Xeon).", "Together these used 45 vCPU-hours."]}}